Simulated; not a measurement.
{"formula": "MoO3", "space_group": "Pna2_1", "property": "surface energy and band edges", "of": {"face": "(1 0 0)", "termination": "O, with half a plane of O at 0.29 Å and Mo at 1.22 Å beneath it as cut"}, "method": {"name": "r²SCAN on a slab, with HSE06 for the band edges that are marked so", "program": "dft", "known_error": "In our tests on ten faces, ionisation energies were on average 0.4 eV off in HSE06 and 0.8 in r²SCAN, and up to 1.1 and 1.7 too low (MgO), and seven faces' affinities 0.3 and 0.4 eV off on average, and up to 0.9 and 1.2; the surface energy is untested."}, "notes": ["The cut isn't flat, but goes round some atoms.", "The cut breaks 10.3 Mo–O (2.24 to 2.26 Å) bonds per nm², for the two new faces together.", "The slab is bare and stoichiometric. A learned potential (PET-OMat) chose its cut and starting positions, from which r²SCAN relaxed it, with its middle held. A reconstruction may have been missed.", "The remaining notes are on the crystal's structure and ground state.", "The gap in r²SCAN is typically 20 to 30% too narrow, by our tests."], "values": {"surface_energy_J_per_m2": 0.41, "ionisation_energy_eV": 8.56, "electron_affinity_eV": 6.37, "ionisation_energy_hse06_eV": 9.31, "electron_affinity_hse06_eV": 6.23, "gap_at_face_eV": 2.19, "tensile_surface_stress_averaged_over_directions_N_per_m": 1.0, "outer_atoms_move_out_from_slab_middle_A": {"O": 0.14}}, "measured": ["Measured on MoO3 (Pnma): electron affinity 6.4 eV.", "Measured on MoO3 (Pnma): ionisation energy 9.5 eV."], "structure": {"cell": {"a": 5.587, "b": 5.423, "c": 7.164}, "sites": [["Mo", "4a", 0.0834, 0.006, 0], ["O", "4a", 0.0083, 0.9309, 0.2479], ["O", "4a", 0.1987, 0.2867, 0.4594], ["O", "4a", 0.2512, 0.7711, 0.5362]], "relaxed_in": "r²SCAN", "starting_structure": "a calculated one from the Alexandria database", "slab": {"atoms": 48, "thickness_A": 16.8, "surface_cell": {"a": 5.42, "b": 7.16, "gamma": 90.0}}}, "ground_state": {"method": "r²SCAN", "program": "dft", "energy_above_hull_meV_per_atom": 0, "magnetic_order": "none"}, "run_times": {"this_property": ["The learned potential PET-OMat, first guess at the structure, which DFT may not use (16 atoms): 9 s on 4 vCPUs (Intel Xeon).", "The learned potential PET-OMat, screening and relaxations of candidate slabs, 3 runs (at most 128 atoms): from 1.8 min (1 face) to 8.6 min (12 faces) on 16 vCPUs (Intel Xeon), summing to 12 min.", "r²SCAN relaxation in a fixed cell, 7 runs (9 k-points, cell with vacuum): from 20 s (32 atoms, 6 steps) to 80 s (80 atoms, 8 steps) on 16 vCPUs (AMD EPYC), summing to 5.0 min.", "r²SCAN single point, 5 runs (cell with vacuum): from 20 s (48 atoms, 9 k-points) to 33 s (80 atoms, 9 k-points) on 16 vCPUs, summing to 2.2 min.", "r²SCAN single point, 8 runs: from 14 s (16 atoms, 60 k-points) to 49 s (32 atoms, 12 k-points, cell with vacuum) on 4 vCPUs (AMD EPYC), summing to 4.2 min.", "r²SCAN single point with band energies, 3 runs (cell with vacuum): from 61 s (48 atoms, 12 k-points, bands at 29 k-points) to 84 s (80 atoms, 9 k-points, bands at 16 k-points) on 16 vCPUs, summing to 3.7 min.", "r²SCAN single point with band energies, 2 runs (16 atoms, bands at 1 k-point): 10 s (32 k-points) and 13 s (54 k-points) on 4 vCPUs (AMD EPYC).", "HSE06 single point with band energies (16 atoms, 54 k-points, bands at 3 k-points): 40 s on 16 vCPUs (AMD EPYC).", "HSE06 single point, 3 runs (cell with vacuum): from 3.5 min (32 atoms, 6 k-points) to 10 min (48 atoms, 4 k-points) on 16 vCPUs, summing to 22 min.", "Together these used 12 vCPU-hours.", "These runs were for 4 cuts of its faces together."]}}